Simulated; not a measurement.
{"formula": "La2AuN", "space_group": "Pnma", "property": "Bader charges", "method": {"name": "r²SCAN+rVV10, with Bader's analysis of the density", "program": "our DFT code", "known_error": "In our tests on over 100 crystals, our DFT code's and VASP's mean charges of an element differed by 0.01 e in the median, and by about 0.3 e at most, in perchlorates, where our DFT code's match a calculation with all the electrons."}, "notes": ["Sites are numbered by element in the order of the structure's list, and are given only where an element's atoms differ by 0.05 e or more.", "A Bader charge is not an oxidation state: in a salt it's usually smaller, and in an alloy it also counts how the atoms share the space.", "Our own script averages the atoms' charges, and gives any maximum of the density on a bond between two like atoms of a non-metal or metalloid to those atoms.", "Electrons between the atoms, as in an electride, count as an atom's unless the density has a maximum there.", "The values leave out spin–orbit coupling."], "values": {"mean_charges_e": {"La": 1.62, "Au": -1.52, "N": -1.72}, "charges_of_unlike_sites_e": {"La1": 1.5, "La2": 1.74}, "mean_basin_volumes_Å3": {"La": 23.1, "Au": 37.3, "N": 17.3}}, "structure": {"cell": {"a": 7.285, "b": 4.039, "c": 13.709}, "sites": [["La", "4c", 0.1051, 0.25, 0.2286], ["La", "4c", 0.2021, 0.25, 0.9669], ["Au", "4c", 0.1106, 0.25, 0.6422], ["N", "4c", 0.4451, 0.25, 0.4108]], "relaxed_in": "r²SCAN+rVV10", "starting_structure": "a calculated one from the Alexandria database"}, "ground_state": {"method": "r²SCAN+rVV10", "program": "our DFT code", "energy_above_hull_meV_per_atom": 75, "magnetic_order": "none"}, "run_times": {"this_property": ["Our DFT code, r²SCAN+rVV10 single point with Bader charges (16 atoms, 240 k-points): 25 s on 16 vCPUs (AMD EPYC)."]}}